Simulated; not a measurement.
{"property": "hyperfine couplings of a paramagnetic defect, as ESR and ENDOR would see them", "host": "monoclinic ZrO₂", "formula": "ZrO2", "defect": "Au on a site of Zr", "symbol": "Au_Zr", "charge": 0, "spin_S": "1/2", "method": "Every coupling is calculated by DFT, and not measured, in the plane-wave PAW program VASP 6.6.1 (a patched build), with the tensors as in Szász, Hornos, Marsman and Gali (Phys. Rev. B 88, 075202). Each is under its method's name: the screened hybrid HSE06; DD-PBE0, an unscreened hybrid with a share of 1/ε∞ = 0.206 of exact exchange (with ε∞ from r²SCAN in our DFT code); the meta-GGA r²SCAN; or the GGA PBEsol. With less exact exchange a trapped carrier tends to spread further. The cell has 144 sites, on r²SCAN's lattice from our DFT code, with the Γ point alone, a cutoff of 400 eV and the PAW files Au, O and Zr_sv_GW. The starting structure and the spin came from an earlier search over sites, shapes and spins, in r²SCAN and HSE06 in our DFT code. HSE06 relaxed it at that spin, aiming at forces under 0.05 eV/Å. Each method was then made self-consistent at that one structure and spin, from HSE06's orbitals. The contact term includes VASP's perturbative term for the core's polarisation at Au and O, which VASP finds with a GGA's potential in every method. It leaves out the frozen core's polarisation at Zr. No quadrupole coupling is given for Au, as the field gradient there depends too much on the PAW file or on spin–orbit coupling. The calculation is scalar-relativistic, with no spin–orbit coupling, and so has no g shift and no orbital term. It has no vibrations either. Nuclear spins, moments and abundances are from EasySpin's table, after Stone (IAEA INDC(NDS)-0658 and 0650).", "lab_check": "For nuclei other than transition-metal guests' own, the method passed its check against 73 measured couplings of 45 centres: HSE06's median error in a coupling's size was 7%, with 65 within 30%. DD-PBE0's was 7%, r²SCAN's 10% and PBEsol's 19%. HSE06's median error in 16 measured quadrupole couplings' sizes was 8%, and 58 of 71 centres had the point group of their source's model. Signs weren't checked, and many of the measured values were read from abstracts or from others' tables. Another 8 measured centres have no finished calculation.", "known_error": "In tests in HSE06 on a few centres, the largest coupling of the atom with the most spin changed by up to 7% in a cell twice as large (5 centres, in SiC, AlN, Si₃N₄ and HfO₂), by up to 3% with a higher cutoff and finer grids (9 centres), and by under 1% when relaxed further (10). In the first two of those tests, weaker couplings changed by up to 11% and 6%. All of those were at the Γ point. For five more centres in smaller cells of InGaZnO₄, In₂O₃ and ZnO, three of them at a mean-value point, the higher cutoff and finer grids changed none by over 4%. In narrower gaps the spin reaches further, and the errors are larger: for Se⁺ in Si, in PBEsol, 512 sites on a mesh changed the nearest Si's coupling by about 20%, and a weaker one by over a factor of two. Each PAW file was tested on a few small radicals or free ions, against all-electron X2C in PySCF in the same functional, with the coupling's operator by our own code. Each isotope below has VASP's error in a for the worst test with s-like spin, and for the worst with pure p or d spin, whose a comes from polarisation alone, where there was such a test. Those errors are percentages of the all-electron HSE06 value, and a positive one lies on the side away from zero. With p or d spin, much of r²SCAN's and PBEsol's difference from HSE06 in a is this error in the core's treatment, so b and the atoms' spins compare the functionals more fairly. The field gradients weren't tested in that way. Quadrupole couplings of B, Zn, Ga, Ge and In may be somewhat off. Searching 47 defects again, with three times the random moves, found a state that was over 0.1 eV lower at 5 of their 154 stable charges (3%), all in oxides.", "definitions": "Couplings are for H = S·A·I, with the state's whole spin S, and include the sign of the isotope's magnetic moment. The isotropic part a is the contact term. The axial part b is half of the dipolar principal value of largest size, so an axial tensor has a + 2b along its axis and a − b across it. At g = 2, 28.0 MHz splits a line by 1 mT. Vzz is the electric field gradient's principal value of largest size, and η is |Vxx − Vyy|/|Vzz|. In the methods other than HSE06, b and Vzz are from the principal values whose axes lie nearest to HSE06's. An atom's spin is the net spin, in electrons, of all the space that is nearer to it than to any other atom, so a vacancy's is shared among its neighbours. The parts by angular momentum are those within its PAW sphere, which misses much of a diffuse orbital and can take in some of a neighbour's. Places are in Å from the defect's middle. They and the axes are in the Cartesian frame of the primitive cell below. A small v is a vacancy.", "notes": ["In the search this charge was never the lowest, at any Fermi level in the gap, so it would be seen only out of equilibrium, as after light or irradiation.", "A small a of Zr is rough, and wasn't used in finding the point group. The couplings were calculated with VASP's fine grid doubled. "], "structure_in_HSE06": {"in_words": "One Au lies 0.76 Å from a 7-fold site of Zr, with 4 O at 1.94 to 2.01 Å.", "atoms_as_element_x_y_z_spin": ["Au 0.00 0.00 0.00 0.01", "O -0.85 -1.75 -0.11 0.01", "O -1.45 0.95 -0.95 0.02", "O 1.01 1.56 0.71 0.00", "O 1.39 -1.06 0.98 0.00", "O -0.38 -0.68 -2.93 0.79"]}, "spin_on_all_atoms_by_element": {"HSE06": {"Au": 0.01, "O": 1.02, "Zr": -0.03}, "DD-PBE0": {"Au": 0.01, "O": 1.02, "Zr": -0.03}, "r²SCAN": {"Au": 0.01, "O": 1.02, "Zr": -0.03}, "PBEsol": {"Au": 0.02, "O": 1.01, "Zr": -0.03}}, "isotopes": {"¹⁹⁷Au": {"I": "3/2", "γ/2π_MHz/T": 0.741, "Q_barn": 0.547, "natural_abundance_percent": 100.0, "tests_on_radicals": {"with pure d spin": {"all_electron_a_in_HSE06_MHz": -179, "VASP's_error_percent": {"HSE06": -9, "PBEsol": 14}}, "with s-like spin": {"all_electron_a_in_HSE06_MHz": 2786, "VASP's_error_percent": {"HSE06": 5, "r²SCAN": 8, "PBEsol": 12}}, "VASP's_error_in_b_in_HSE06_percent": 25}}, "¹⁷O": {"I": "5/2", "γ/2π_MHz/T": -5.774, "Q_barn": -0.0256, "natural_abundance_percent": 0.038, "tests_on_radicals": {"with s-like spin": {"all_electron_a_in_HSE06_MHz": -275, "VASP's_error_percent": {"HSE06": 3, "r²SCAN": 15, "PBEsol": 6}}, "with pure p spin": {"all_electron_a_in_HSE06_MHz": -58.8, "VASP's_error_percent": {"HSE06": 5, "r²SCAN": 69, "PBEsol": 19}}, "VASP's_error_in_b_in_HSE06_percent": 2}}, "⁹¹Zr": {"I": "5/2", "γ/2π_MHz/T": -3.975, "Q_barn": -0.176, "natural_abundance_percent": 11.22, "tests_on_radicals": {"with pure d spin": {"all_electron_a_in_HSE06_MHz": 241, "VASP's_error_percent": {"HSE06": 16, "r²SCAN": 58}}, "with s-like spin": {"all_electron_a_in_HSE06_MHz": -255, "VASP's_error_percent": {"HSE06": -12, "r²SCAN": -9, "PBEsol": -10}}, "VASP's_error_in_b_in_HSE06_percent": 0}}}, "about_the_shells": "No symmetry was imposed on the runs. The approximate point group has those of the crystal's operations that keep the nearby atoms within 0.07 Å (0.2 Å in a flexible network, if its bonds match), and the main spins and their couplings within 15%, in HSE06 or on a mesh if one was run. Spins and tensors are averaged over it, since the supercell and its k-point often have less symmetry than the defect. Where they split like nuclei by more than that, the group found is too low. A shell is the nuclei of one element that lie about as far from the defect's middle and whose principal values match within about 5% of the largest, by symmetry or by chance. Its values are their mean, and its place, neighbours and axis are those of one of them. Only the defect's own atoms, those with the most spin and the most strongly coupled are given, and none that lies nearly as close to the defect's image in the next cell. The values are for one frozen structure, whose spin can be gathered on fewer atoms than ESR finds. A real centre that hops or tunnels between like distortions shows their average, and one on another of the host's sites may differ.", "approximate_point_group": "C1", "shells": [{"nucleus": "¹⁹⁷Au", "count": 1, "role": "the defect's own", "place_Å": "0.00 0.00 0.00", "from_the_nearest_atom_with_the_most_spin_Å": 3.03, "neighbours": "4 O at 1.94 to 2.01 Å", "spin_on_each_atom": {"HSE06": 0.009, "DD-PBE0": 0.01, "r²SCAN": 0.014, "PBEsol": 0.019}, "spin_in_its_sphere_in_HSE06": {"p": -0.001, "d": 0.009}, "isotropic_a_MHz": {"HSE06": 1.09, "DD-PBE0": 2.14, "r²SCAN": 6.24, "PBEsol": 12.7}, "core's_part_of_a_in_HSE06_MHz": -1.68, "axial_b_MHz": {"HSE06": 0.45, "DD-PBE0": 0.47, "r²SCAN": 0.58, "PBEsol": 0.73}, "principal_values_in_HSE06_MHz": [1.98, 0.79, 0.49], "axis_of_b_in_HSE06": "-0.28 0.13 0.95"}, {"nucleus": "¹⁷O", "count": 1, "role": "the one with the most spin in HSE06", "place_Å": "-0.38 -0.68 -2.93", "neighbours": "2 Zr at 2.08 to 2.12 Å and 1 O at 2.38 Å", "spin_on_each_atom": {"HSE06": 0.794, "DD-PBE0": 0.774, "r²SCAN": 0.737, "PBEsol": 0.632}, "spin_in_its_sphere_in_HSE06": {"s": 0.011, "p": 0.649}, "isotropic_a_MHz": {"HSE06": -44.6, "DD-PBE0": -40.4, "r²SCAN": -88.3, "PBEsol": -24.6}, "core's_part_of_a_in_HSE06_MHz": 103, "axial_b_MHz": {"HSE06": -120, "DD-PBE0": -117, "r²SCAN": -112, "PBEsol": -94.1}, "principal_values_in_HSE06_MHz": [-284, 76.3, 74.1], "axis_of_b_in_HSE06": "0.20 0.18 0.96", "quadrupole_coupling_eQVzz/h_MHz": {"HSE06": -13.4, "DD-PBE0": -13.1, "r²SCAN": -12.3, "PBEsol": -9.97}, "η_in_HSE06": 0.26}, {"nucleus": "¹⁷O", "count": 1, "place_Å": "-0.06 -1.51 -5.13", "from_the_nearest_atom_with_the_most_spin_Å": 2.38, "neighbours": "3 Zr at 2.08 to 2.18 Å and 1 O at 2.38 Å", "spin_on_each_atom": {"HSE06": 0.169, "DD-PBE0": 0.18, "r²SCAN": 0.194, "PBEsol": 0.232}, "spin_in_its_sphere_in_HSE06": {"s": 0.005, "p": 0.148}, "isotropic_a_MHz": {"HSE06": -34.6, "DD-PBE0": -33.0, "r²SCAN": -42.8, "PBEsol": -24.7}, "core's_part_of_a_in_HSE06_MHz": 24.1, "axial_b_MHz": {"HSE06": -28.4, "DD-PBE0": -30.0, "r²SCAN": -31.8, "PBEsol": -35.9}, "principal_values_in_HSE06_MHz": [-91.3, -6.57, -5.88], "axis_of_b_in_HSE06": "-0.29 0.47 0.83", "quadrupole_coupling_eQVzz/h_MHz": {"HSE06": -2.24, "DD-PBE0": -2.48, "r²SCAN": -2.76, "PBEsol": -3.38}, "η_in_HSE06": 0.41}, {"nucleus": "⁹¹Zr", "count": 1, "place_Å": "0.86 -2.31 -3.33", "from_the_nearest_atom_with_the_most_spin_Å": 2.08, "neighbours": "7 O at 2.08 to 2.18 Å", "spin_on_each_atom": {"HSE06": -0.018, "DD-PBE0": -0.018, "r²SCAN": -0.019, "PBEsol": -0.016}, "spin_in_its_sphere_in_HSE06": {"s": -0.003, "p": -0.001, "d": -0.014}, "isotropic_a_MHz": {"HSE06": 13.6, "DD-PBE0": 12.8, "r²SCAN": 13.2, "PBEsol": 11.1}, "axial_b_MHz": {"HSE06": -0.48, "DD-PBE0": -0.47, "r²SCAN": -0.52, "PBEsol": -0.42}, "principal_values_in_HSE06_MHz": [14.4, 13.7, 12.6], "axis_of_b_in_HSE06": "0.76 0.64 -0.06", "quadrupole_coupling_eQVzz/h_MHz": {"HSE06": -41.5, "DD-PBE0": -41.3, "r²SCAN": -40.7, "PBEsol": -39.6}, "η_in_HSE06": 0.07}, {"nucleus": "⁹¹Zr", "count": 1, "place_Å": "-2.20 0.41 -2.91", "from_the_nearest_atom_with_the_most_spin_Å": 2.12, "neighbours": "7 O at 2.05 to 2.29 Å", "spin_on_each_atom": {"HSE06": -0.008, "DD-PBE0": -0.008, "r²SCAN": -0.009, "PBEsol": -0.007}, "spin_in_its_sphere_in_HSE06": {"s": -0.002, "p": -0.001, "d": -0.008}, "isotropic_a_MHz": {"HSE06": 11.8, "DD-PBE0": 11.4, "r²SCAN": 11.2, "PBEsol": 8.88}, "axial_b_MHz": {"HSE06": 0.68, "DD-PBE0": 0.64, "r²SCAN": 0.62, "PBEsol": 0.45}, "principal_values_in_HSE06_MHz": [13.2, 11.7, 10.5], "quadrupole_coupling_eQVzz/h_MHz": {"HSE06": -16.8, "DD-PBE0": -16.9, "r²SCAN": -16.8, "PBEsol": -17.1}, "η_in_HSE06": 0.69}, {"nucleus": "¹⁷O", "count": 1, "place_Å": "-1.45 0.95 -0.95", "from_the_nearest_atom_with_the_most_spin_Å": 2.78, "neighbours": "1 Au at 1.98 Å and 2 Zr at 2.11 to 2.16 Å", "spin_on_each_atom": {"HSE06": 0.017, "DD-PBE0": 0.018, "r²SCAN": 0.019, "PBEsol": 0.022}, "spin_in_its_sphere_in_HSE06": {"s": 0.001, "p": 0.016}, "isotropic_a_MHz": {"HSE06": -5.63, "DD-PBE0": -5.39, "r²SCAN": -6.14, "PBEsol": -4.41}, "core's_part_of_a_in_HSE06_MHz": 2.58, "axial_b_MHz": {"HSE06": -3.35, "DD-PBE0": -3.43, "r²SCAN": -3.68, "PBEsol": -3.83}, "principal_values_in_HSE06_MHz": [-12.3, -2.32, -2.23], "axis_of_b_in_HSE06": "-0.56 0.62 0.55", "quadrupole_coupling_eQVzz/h_MHz": {"HSE06": -7.33, "DD-PBE0": -7.28, "r²SCAN": -7.19, "PBEsol": -7.05}, "η_in_HSE06": 0.35}, {"nucleus": "¹⁷O", "count": 1, "place_Å": "2.01 -1.33 -1.83", "from_the_nearest_atom_with_the_most_spin_Å": 2.71, "neighbours": "3 Zr at 2.08 to 2.18 Å", "spin_on_each_atom": {"HSE06": 0.02, "DD-PBE0": 0.021, "r²SCAN": 0.025, "PBEsol": 0.03}, "spin_in_its_sphere_in_HSE06": {"s": 0.001, "p": 0.018}, "isotropic_a_MHz": {"HSE06": -3.18, "DD-PBE0": -2.86, "r²SCAN": -3.78, "PBEsol": -1.48}, "core's_part_of_a_in_HSE06_MHz": 3.0, "axial_b_MHz": {"HSE06": -3.83, "DD-PBE0": -3.96, "r²SCAN": -4.51, "PBEsol": -4.95}, "principal_values_in_HSE06_MHz": [-10.8, 0.79, 0.5], "axis_of_b_in_HSE06": "0.98 -0.19 0.11", "quadrupole_coupling_eQVzz/h_MHz": {"HSE06": 1.04, "DD-PBE0": 1.01, "r²SCAN": 0.94, "PBEsol": 0.93}, "η_in_HSE06": 0.62}, {"nucleus": "⁹¹Zr", "count": 1, "place_Å": "-2.60 2.56 -0.24", "from_the_nearest_atom_with_the_most_spin_Å": 4.77, "neighbours": "7 O at 2.06 to 2.25 Å", "spin_on_each_atom": {"HSE06": 0.001, "DD-PBE0": 0.001, "r²SCAN": 0.001, "PBEsol": 0.002}, "spin_in_its_sphere_in_HSE06": {"d": 0.001}, "isotropic_a_MHz": {"HSE06": -2.64, "DD-PBE0": -2.77, "r²SCAN": -3.05, "PBEsol": -3.86}, "axial_b_MHz": {"HSE06": -0.51, "DD-PBE0": -0.53, "r²SCAN": -0.58, "PBEsol": -0.7}, "principal_values_in_HSE06_MHz": [-3.67, -2.17, -2.09], "axis_of_b_in_HSE06": "-0.59 0.77 0.25", "quadrupole_coupling_eQVzz/h_MHz": {"HSE06": -32.1, "DD-PBE0": -32.1, "r²SCAN": -31.9, "PBEsol": -31.9}, "η_in_HSE06": 0.19}], "agreement_between_methods": {"about": "Each is against HSE06. The overlap is 1 − Σ|s − s′|/Σ(|s| + |s′|) over all atoms, and is 1 where their spins are the same. The counts and the mean are over the shells above that have a principal value of 5 MHz or more in HSE06, and the mean is of the changes' sizes, in the principal value whose axis lies nearest to that of HSE06's largest. DD-PBE0 has nearly HSE06's share of exact exchange in this host, so their agreement is little test.", "DD-PBE0": {"overlap_of_the_atoms'_spins": 0.98, "shells_with_the_same_sign_of_a": "6 of 6", "same_strongest_shell": true, "mean_change_in_the_largest_principal_value_percent": 3}, "r²SCAN": {"overlap_of_the_atoms'_spins": 0.95, "shells_with_the_same_sign_of_a": "6 of 6", "same_strongest_shell": true, "mean_change_in_the_largest_principal_value_percent": 10}, "PBEsol": {"overlap_of_the_atoms'_spins": 0.85, "shells_with_the_same_sign_of_a": "6 of 6", "same_strongest_shell": true, "mean_change_in_the_largest_principal_value_percent": 14}}, "host_crystal": {"space_group": "P2_1/c", "primitive_cell_Å": ["5.1534 0.0000 -0.0098", "0.0000 5.2249 0.0000", "-0.8617 0.0000 5.2606"], "supercell_matrix": [[-1, -2, -1], [1, -2, 1], [-2, 1, 1]], "nearest_image_Å": 12.5}, "run_times": ["a rough start in PBEsol or PBEsol+U, an HSE06 relaxation, and the couplings in HSE06 and then in the three other methods, in VASP (144 atoms): 8,133 s on 16 vCPUs (AMD EPYC)."]}